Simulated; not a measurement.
{"formula": "Ca2ZrRh4As3", "space_group": "P-4m2", "property": "relaxed structure and formation energy", "method": {"name": "r²SCAN", "program": "dft", "known_error": "On compounds other than oxides and halides in our tests, it missed measured formation enthalpies by 0.06 eV per atom and volumes by 1.6% on average. Its competing phases and elements may have used any of our builds. Put on one zero, their energies agreed within 0.13 meV per atom in nine of ten, but about one magnetic run in fifty ended in another state."}, "notes": ["A learned potential took the relaxation's first steps, and DFT finished it. No distortion of lower symmetry was looked for, except any that an order of spins or orbitals brings, so the crystal may be unstable against one.", "The hull is built from a list of measured and predicted phases of these elements, in the same method. Most of those were relaxed by a learned potential and then loosely by DFT, which in a few left the potential's cell as it was.", "In our tests the cohesive energies of 22 transition metals missed by 0.4 eV per atom on average, and a compound carries its elements' errors in proportion.", "The states at the Fermi level are averaged over about 0.1 eV.", "A label such as Rh1 counts that element's sites, in the structure's order.", "Our list of phases has no other structure of this formula, so none was compared."], "structure": {"cell": {"a": 4.079, "c": 11.018}, "sites": [["Ca", "2g", 0, 0.5, 0.269], ["Zr", "1a", 0, 0, 0], ["Rh", "1c", 0.5, 0.5, 0.5], ["Rh", "1d", 0, 0, 0.5], ["Rh", "2g", 0, 0.5, 0.8513], ["As", "1b", 0.5, 0.5, 0], ["As", "2g", 0, 0.5, 0.631]], "relaxed_in": "r²SCAN", "before_relaxation": {"source": "a calculated one from the Alexandria database", "space_group": "P-4m2", "cell": {"a": 4.11, "c": 11.112}, "sites": [["Ca", "2g", 0, 0.5, 0.2679], ["Zr", "1a", 0, 0, 0], ["Rh", "1c", 0.5, 0.5, 0.5], ["Rh", "1d", 0, 0, 0.5], ["Rh", "2g", 0, 0.5, 0.8506], ["As", "1b", 0.5, 0.5, 0], ["As", "2g", 0, 0.5, 0.6306]]}}, "values": {"formation_energy_eV_per_atom": -0.938, "energy_above_hull_meV_per_atom": 67, "cohesive_energy_eV_per_atom": 4.96, "band_gap_eV": 0.0, "states_at_fermi_level_per_eV_per_atom": 0.42, "unenhanced_sommerfeld_coefficient_mJ_per_K2_per_mol_of_atoms": 0.99, "density_g_per_cm3": 7.32, "volume_Å3_per_atom": 18.33, "magnetic_order": "none", "dimensions_of_bonding": 3, "is_polar": false, "nearest_neighbours_Å": {"Rh–As": 2.43, "Zr–Rh": 2.62, "Ca–As": 3.09}, "neighbours": {"Ca": "6 As (4 at 3.09 and 2 at 3.60 Å), 8 Rh (4 at 3.17 and 4 at 3.26 Å) and 2 Zr at 3.60 Å [1 more As at 3.99 Å]", "Zr": "4 Rh at 2.62 Å and 4 As at 2.88 Å", "Rh1 and Rh2": "4 As at 2.50 Å and 4 Rh at 2.88 Å [RhAs₄ tetrahedron]", "Rh3": "3 As (1 at 2.43 and 2 at 2.62 Å) and 2 Zr at 2.62 Å [RhAs₃, flat, with angles of 102 and 129°]", "As1": "4 Rh at 2.62 Å, 4 Zr at 2.88 Å and 4 Ca at 3.60 Å", "As2": "5 Rh (1 at 2.43 and 4 at 2.50 Å) and 4 Ca at 3.09 Å"}, "lowest_mixture_of_other_formulas": [{"formula": "Ca5Rh19As12", "space_group": "P-62m", "share_of_atoms": 0.37, "formation_energy_eV_per_atom": -0.804, "structure_is_by_analogy": true}, {"formula": "Zr2Rh5As", "space_group": "Pbam", "share_of_atoms": 0.279, "formation_energy_eV_per_atom": -0.876, "structure_is_by_analogy": true}, {"formula": "Ca4As3", "space_group": "Pbam", "share_of_atoms": 0.26, "formation_energy_eV_per_atom": -1.372, "structure_is_from": "the Materials Project"}, {"formula": "ZrRhAs", "space_group": "Pnma", "share_of_atoms": 0.091, "formation_energy_eV_per_atom": -1.164, "structure_is_by_analogy": true}], "energy_above_that_mixture_meV_per_atom": 67}, "notes_on_the_results": {"notes": ["Through its 6 As, Ca shares faces with 2 Ca, edges with 2 Ca, 2 Zr and 9 Rh, and corners with 8 Ca (Ca–As–Ca 133 to 138°), 4 Zr and 10 Rh. Through its 4 As, Zr shares edges with 4 Ca, 4 Zr and 4 Rh, and corners with 8 Ca, 4 Zr (Zr–As–Zr 180°) and 8 Rh. Through their 4 As, Rh1 and Rh2 each share edges with 4 Ca and 4 Rh, and corners with 8 Ca and 8 Rh (Rh–As–Rh 109 to 125°). Through its 3 As, Rh3 shares edges with 5 Ca and 2 Zr, and corners with 2 Ca, 4 Zr and 10 Rh (Rh–As–Rh 102 to 125°).", "The formation energy is relative to fcc Ca, ω-Zr (lower in r²SCAN than its usual form), fcc Rh and black As (not its usual form).", "No lower state came from starting with parallel spins."]}, "run_times": {"relaxation_and_ground_state": ["The learned potential PET-MAD, first guess at the structure, which DFT may not use (10 atoms): 11 s on 4 vCPUs (Intel Xeon).", "r²SCAN single point, 5 runs (10 atoms): from 11 s (196 k-points, light settings) to 23 s (486 k-points) on 4 vCPUs (AMD EPYC), summing to 85 s.", "r²SCAN relaxation (10 atoms, 196 k-points, 5 steps): 23 s on 4 vCPUs (AMD EPYC).", "r²SCAN single point with band energies (10 atoms, 256 k-points, bands at 126 k-points): 12 s on 16 vCPUs (AMD EPYC).", "Together these used 11 vCPU-minutes."]}}